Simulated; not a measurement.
{"formula": "Ba2Bi2O5", "space_group": "P2_1/c", "property": "band gap's change with temperature", "method": {"name": "the non-adiabatic theory of Allen, Heine and Cardona, with r²SCAN's electrons and harmonic phonons from displaced atoms in a supercell", "program": "VASP 6.6.1, with our DFT code for the Born charges and the electronic permittivity; UPET 0.3.1 for the learned potentials; phonopy 4.13.0 to test the phonons; and our own scripts for the force constants, the longest polar waves and Fröhlich's estimate", "known_error": "In our tests on tetrahedral group IV, III–V and II–VI semiconductors, 12 slopes near 300 K were typically 12% off measurement, mostly too gentle, and 15 zero-point shifts 40% off (most against the values in Miglio et al., arXiv:2011.12765), mostly too large in size, but other crystals may err far more: in LiH the method missed nearly all of the gap's measured fall from 0 to 300 K."}, "notes": ["The phonons were calculated in one supercell, of 72 atoms and with one wave vector for its electrons, and interpolated to a mesh of 12×10×12, with a correction for longer polar waves.", "A broadening of the levels by 20 meV leaves the polar phonons' part of the slope unsure by about 20%, and usually too steep.", "With Bi, spin–orbit coupling can change an edge and its shift.", "Each shift, and each change of the cell, is from the static crystal, whose atoms are at rest. A band edge's shift is positive upward in energy. The edges' wave vectors are the ground state's, and a real or warm crystal may order its valleys otherwise. Excitons, spin–orbit coupling and the phonons' anharmonicity are left out.", "Fröhlich's binding, αħω, is what the field of the polar phonons alone would give a carrier at its band edge, and is only for comparison. Its mass is the square of the mean of √m over directions and over the edge's bands, a polar phonon's energy from the edge.", "A band edge's k is in the reciprocal vectors of the cell that is given.", "The remaining notes are on the crystal's structure and ground state.", "With spin–orbit coupling a gap in r²SCAN is usually too narrow, so it needn't be nearer the real one than the gap without."], "caution": "Some of these results are doubtful; see the notes after them.", "values": {"slope_at_300_K_meV_per_K": null, "zero_point_shift_meV": null, "shift_at_300_K_meV": null}, "structure": {"cell": {"a": 7.415, "b": 7.543, "c": 6.167, "beta": 100.4}, "sites": [["Ba", "4e", 0.3664, 0.0759, 0.2243], ["Bi", "4e", 0.1293, 0.6199, 0.2298], ["O", "2a", 0, 0, 0], ["O", "4e", 0.3089, 0.7313, 0.961], ["O", "4e", 0.3138, 0.0874, 0.7567]], "relaxed_in": "r²SCAN", "starting_structure": "a calculated one from the Materials Project"}, "ground_state": {"method": "r²SCAN", "program": "our DFT code", "energy_above_hull_meV_per_atom": 0, "band_gap_eV": 2.33, "band_gap_with_spin_orbit_eV": 2.21, "magnetic_order": "none"}, "notes_on_the_results": {"notes": ["No value is given.", "In r²SCAN a phonon branch is imaginary or nearly so between the wave vectors that were calculated.", "Either the crystal is close to a distortion or the interpolation fails, and harmonic averages can't be trusted.", "The run's numbers follow all the same, and may be far off.", "At a fixed lattice, zero-point motion moves the valence edge (at Γ) by +171 meV and the conduction edge (at the zone-boundary point k = (0.5, 0, 0)) by −140, and so the gap by −311.", "At 300 K these are +243, −204 and −447 meV.", "For comparison, the long-range field of polar phonons alone would bind a hole by 177 meV (α = 4.2, with ⟨√m⟩² = 1.6 electron masses), and an electron by 110 meV (α = 2.6, with ⟨√m⟩² = 0.61 electron masses).", "That is Fröhlich's αħω, with ε∞ = 4.8, ε₀ = 35.3 and a mean polar phonon of 42 meV.", "The phonons' mean energy is 28 meV.", "The atoms' root mean square displacements along one axis at 0 and 300 K are, in pm: O 6.9 and 13.9; Ba 4.0 and 11.6; Bi 3.3 and 10.4.", "The crystal distorts, or has imaginary modes at rest or under a slight strain, in the learned potential PET-OMAD, which relaxes the structure in place of DFT.", "The thermal expansion is left out, since in the learned potential PET-MAD, which relaxes the structure in place of DFT, the crystal's phonons, averaged over its pulls and pushes, have an imaginary mode of 24i cm⁻¹.", "It may be unstable, or turn so under a slight strain, but a potential can also invent such a mode.", "Without the expansion there are no totals.", "At a fixed lattice, the gap changes by −0.737 meV/K near 300 K.", "None of these shifts is settled.", "Halving that mesh moves the shifts at 0 and 300 K by 25 and 18 meV, and the slope by 0.02 meV/K.", "Some phonons come out imaginary or next to zero from the interpolation, and the imaginary ones are left out.", "A second run, in a wider supercell, could outlast the 20 hours that a run is given here.", "In VASP's runs for the vibrations, the gap between the wave vectors of the ground state's edges is 2.30 eV before any shift.", "The remaining notes are on the crystal's structure and ground state.", "Learned potentials relaxed some other structures of this formula and put them higher, and DFT didn't calculate them, so one may still be lower.", "Without spin–orbit coupling, a wide gap in r²SCAN of an oxide of Bi is typically within about 10% of the measured edge of absorption."]}, "run_times": {"this_property": ["Our DFT code, r²SCAN single point (18 atoms, 48 k-points): 17 s on 4 vCPUs (AMD EPYC).", "Our DFT code, r²SCAN DFPT permittivity and Born charges with their ground state (18 atoms, 48 k-points, further k-points of its own for the field's response): 27 s on 16 vCPUs (AMD EPYC).", "The learned potential PET-OMAD, relaxation, and quasi-harmonic phonons in supercells (18-atom unit cell): 1.7 min on 16 vCPUs (AMD EPYC).", "The learned potential PET-MAD, relaxation, and quasi-harmonic phonons in supercells (18-atom unit cell): 2.7 min on 16 vCPUs (AMD EPYC).", "Our DFT code, r²SCAN single point with band energies, 3 runs (18 atoms, 36 k-points): from 16 s (bands at 1 k-point) to 26 s (bands at 15 k-points) on 4 vCPUs (AMD EPYC), summing to 61 s."]}}